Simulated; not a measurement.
{"formula": "C4H17N2O12P3Zn2", "space_group": "Pc", "property": "Bader charges", "method": {"name": "r²SCAN+rVV10, with Bader's analysis of the density", "program": "our DFT code", "known_error": "In our tests on over 100 crystals, our DFT code's and VASP's mean charges of an element differed by 0.01 e in the median, and by about 0.3 e at most, in perchlorates, where our DFT code's match a calculation with all the electrons."}, "notes": ["Sites are numbered by element in the order of the structure's list, and are given only where an element's atoms differ by 0.05 e or more.", "A Bader charge is not an oxidation state: in a salt it's usually smaller, and in an alloy it also counts how the atoms share the space.", "Our own script averages the atoms' charges, and gives any maximum of the density on a bond between two like atoms of a non-metal or metalloid to those atoms.", "The remaining notes are on the crystal's structure and ground state.", "The gap in r²SCAN+rVV10 is typically 20 to 30% too narrow, by our tests."], "values": {"mean_charges_e": {"N": -1.13, "H": 0.3, "Zn": 1.4, "C": 0.21, "P": 3.88, "O": -1.51}, "charges_of_unlike_sites_e": {"H1": 0.5, "H2": 0.66, "H3": 0.07, "H4": 0.02, "H5": 0.05, "H6": 0.04, "H7": 0.66, "H8": 0.09, "H9": 0.09, "H10": 0.51, "H11": 0.5, "H12": 0.49, "H13": 0.66, "H14": 0.12, "H15": 0.07, "H16": 0.49, "H17": 0.08, "C1": 0.3, "C2": 0.02, "C3": 0.3, "C4": 0.23, "O1": -1.52, "O2": -1.48, "O3": -1.48, "O4": -1.53, "O5": -1.51, "O6": -1.53, "O7": -1.52, "O8": -1.53, "O9": -1.52, "O10": -1.52, "O11": -1.49, "O12": -1.51}, "mean_basin_volumes_Å3": {"N": 11.5, "H": 4.2, "Zn": 10.8, "C": 8.5, "P": 2.8, "O": 16.6}}, "structure": {"cell": {"a": 11.808, "b": 5.034, "c": 15.522, "beta": 129.05}, "sites": [["N", "2a", -0.0049, 0.0183, -0.0005], ["N", "2a", 0.4987, 0.2514, 0.6627], ["H", "2a", 0.0285, 0.0422, 0.576], ["H", "2a", 0.0109, 0.297, 0.2694], ["H", "2a", 0.0809, 0.0153, 0.9157], ["H", "2a", 0.1963, 0.3554, 0.5671], ["H", "2a", 0.1644, 0.2431, 0.0267], ["H", "2a", 0.2927, 0.0987, 0.6653], ["H", "2a", 0.3053, 0.2853, 0.2864], ["H", "2a", 0.3214, 0.2793, 0.4924], ["H", "2a", 0.3731, -0.0453, 0.5476], ["H", "2a", 0.4958, 0.4397, 0.6887], ["H", "2a", 0.5347, 0.1179, 0.7258], ["H", "2a", 0.5743, 0.2545, 0.6499], ["H", "2a", 0.6797, 0.2244, 0.2823], ["H", "2a", 0.8101, 0.2272, 0.9542], ["H", "2a", 0.9738, 0.4176, 0.0264], ["H", "2a", 0.9256, 0.1258, 0.4431], ["H", "2a", 0.8781, 0.3265, 0.8839], ["Zn", "2a", 0.4789, 0.1799, 0.9263], ["Zn", "2a", 0.8366, 0.208, 0.6241], ["C", "2a", 0.1224, 0.0415, 0.0009], ["C", "2a", 0.2418, 0.1567, 0.5798], ["C", "2a", 0.3551, 0.1556, 0.5625], ["C", "2a", 0.9078, 0.2669, 0.9633], ["P", "2a", 0.1573, 0.4295, 0.7745], ["P", "2a", 0.5756, 0.3159, 0.3728], ["P", "2a", 0.7423, 0.2845, 0.1784], ["O", "2a", 0.0341, 0.269, 0.6753], ["O", "2a", 0.0979, 0.4106, 0.3258], ["O", "2a", 0.2055, 0.3672, 0.2262], ["O", "2a", 0.2834, 0.269, 0.8686], ["O", "2a", 0.4598, 0.1859, 0.3774], ["O", "2a", 0.543, 0.2435, 0.2625], ["O", "2a", 0.5649, 0.3814, 0.877], ["O", "2a", 0.5922, 0.1753, 0.0855], ["O", "2a", 0.7284, 0.2112, 0.4675], ["O", "2a", 0.751, 0.4126, 0.6748], ["O", "2a", 0.7747, 0.2086, 0.2906], ["O", "2a", 0.863, 0.1541, 0.1817]], "relaxed_in": "r²SCAN+rVV10", "starting_structure": "a measured one from the Crystallography Open Database"}, "ground_state": {"method": "r²SCAN+rVV10", "program": "our DFT code", "energy_above_hull_meV_per_atom": 43, "magnetic_order": "none"}, "run_times": {"this_property": ["Our DFT code, r²SCAN+rVV10 single point with Bader charges (80 atoms, 60 k-points): 78 s on 16 vCPUs (AMD EPYC)."]}}